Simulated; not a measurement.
{"formula": "Ir2Al2Si", "space_group": "P-3m1", "property": "orbital make-up of the electronic states", "method": {"name": "r²SCAN, with Löwdin's projections of the states", "program": "our DFT code", "known_error": "In our tests on 61 crystals, our DFT code and VASP agreed within 0.05 eV on a centre and 1 point on a share nine times in ten, but another choice of orbitals often changes a share by 10 to 60% of itself, and typically moves a centre by 0.1 eV, or by 0.3 for an early metal's d and 0.7 for a metal's p."}, "notes": ["Our DFT code projects the states on free atoms' orbitals, made orthogonal by Löwdin's method, and our own script averages over energy, so counts and shares are approximate.", "A shell's centre is the mean energy of the middle 80% of its filled states, over all its element's atoms, and its marks are the means around their 10% and 90% points. Its count includes its share of the bonds, so a formally empty shell has one too.", "Energies are from the Fermi level, and states are counted down to −12 eV, or −17 for Al 3p and Si 3p. A shell may have gaps between its marks, so its centre is a mean and needn't be a level. Weight in a distant band can pull a mark far out, and the centre too.", "Densities of states are of both spins, and are converged to about 5%, except beside narrow peaks and in dips. Those at the Fermi level are averaged over about 0.1 eV, so beside a steep edge they take in its tail.", "The rest of the states lies in shells that aren't named, such as most elements' outer s, or in no orbital, as between the atoms. Most metals' empty p shells aren't projected on, so their neighbours' counts and shares take in part of that weight.", "These states are calculated without spin–orbit coupling, which would split Ir 5d."], "values": {"filled_shells": {"Ir 5d": {"electrons_per_atom": 8.2, "centre_eV": -3.45, "lower_mark_eV": -6.3, "upper_mark_eV": -1.3}, "Al 3p": {"electrons_per_atom": 2.1, "centre_eV": -4.07, "lower_mark_eV": -8.8, "upper_mark_eV": -0.8}, "Si 3p": {"electrons_per_atom": 2.6, "centre_eV": -4.92, "lower_mark_eV": -8.1, "upper_mark_eV": -1.1}}, "states_at_the_fermi_level_per_eV_per_atom": 0.35, "mean_states_per_eV_per_atom_in_ranges_from_the_fermi_level": {"−1.5 to 0 eV": 0.45, "−0.3 to 0 eV": 0.44, "0 to 0.3 eV": 0.3, "0 to 1.5 eV": 0.2}, "shares_at_the_fermi_level_percent": {"Ir 5d": 48, "Al 3p": 23, "Si 3p": 13, "the rest": 16}, "states_at_the_fermi_level_per_eV_per_atom_of_its_element": {"Ir 5d": 0.41, "Al 3p": 0.2, "Si 3p": 0.22}}, "structure": {"cell": {"a": 4.076, "c": 5.216}, "sites": [["Ir", "2d", "1/3", "2/3", 0.1532], ["Al", "2d", "1/3", "2/3", 0.6353], ["Si", "1a", 0, 0, 0]], "relaxed_in": "r²SCAN", "starting_structure": "a calculated one from the Alexandria database"}, "ground_state": {"method": "r²SCAN", "program": "our DFT code", "energy_above_hull_meV_per_atom": 60, "magnetic_order": "none"}, "notes_on_the_results": {"notes": ["Within 1.5 eV of the Fermi level the density of states, per eV and atom and averaged over about 0.1 eV, is highest (0.60) at the lower end of that range. Within 1.5 eV of the Fermi level it is lowest (0.14) at +1.35 eV."]}, "run_times": {"this_property": ["Our DFT code, r²SCAN single point with density of states (5 atoms, 700 k-points, 4,693-point k-mesh for the density of states): 24 s on 4 vCPUs (AMD EPYC)."]}}